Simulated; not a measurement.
{"formula": "Ba2Pd4GaAs3", "space_group": "P-4m2", "property": "electric field gradients and quadrupole couplings", "method": {"name": "r²SCAN", "program": "dft", "known_error": "In our tests on 74 crystals, 83 quadrupole couplings of various elements lay typically 10% from the measured ones, and within 25% four times in five, though small ones can be far off."}, "notes": ["The gradients are for atoms at rest. Vzz is the tensor's principal value of largest size. A coupling is the size of eQVzz/h, for the isotope's tabulated quadrupole moment Q (Stone, IAEA, INDC(NDS)-0833, 2021). A site's number counts its element's sites in the structure's order."], "caution": "Some of these results are doubtful; see the notes after them.", "values": {"sites": {"Ba": {"Vzz_1e21_V_per_m2": 0.73, "asymmetry": 0.64, "isotope": "137Ba", "quadrupole_coupling_size_MHz": 4.19, "highest_NQR_line_MHz": 2.23}, "Pd1": {"Vzz_1e21_V_per_m2": null}, "Pd2": {"Vzz_1e21_V_per_m2": null}, "Pd3": {"Vzz_1e21_V_per_m2": null}, "Ga": {"Vzz_1e21_V_per_m2": -2.69, "asymmetry": 0.0, "isotope": "69Ga", "quadrupole_coupling_size_MHz": 11.1, "highest_NQR_line_MHz": 5.57}, "As1": {"Vzz_1e21_V_per_m2": -11.1, "asymmetry": 0.0, "Vzz_axis": "along c", "isotope": "75As", "quadrupole_coupling_size_MHz": 83.6, "highest_NQR_line_MHz": 41.8}, "As2": {"Vzz_1e21_V_per_m2": 4.34, "asymmetry": 0.77, "Vzz_axis": "along c (towards a neighbouring Pd)", "isotope": "75As", "quadrupole_coupling_size_MHz": 32.7, "highest_NQR_line_MHz": 17.9}}}, "structure": {"cell": {"a": 4.517, "c": 10.326}, "sites": [["Ba", "2g", 0, 0.5, 0.2489], ["Pd", "1a", 0, 0, 0], ["Pd", "1b", 0.5, 0.5, 0], ["Pd", "2g", 0, 0.5, 0.621], ["Ga", "1c", 0.5, 0.5, 0.5], ["As", "1d", 0, 0, 0.5], ["As", "2g", 0, 0.5, 0.8768]], "relaxed_in": "r²SCAN", "starting_structure": "a calculated one from the Alexandria database"}, "ground_state": {"method": "r²SCAN", "program": "dft", "energy_above_hull_meV_per_atom": 74, "magnetic_order": "none"}, "notes_on_the_results": {"notes": ["In 10²¹ V/m², Vzz comes out as +4.38 (asymmetry 0.00) at Pd1, +3.15 (asymmetry 0.00) at Pd2 and +7.61 (asymmetry 0.19) at Pd3. That isn't given as a value, since it's what is left of large parts that cancel, on which our codes have disagreed.", "By Löwdin's projections, As1's p orbital along the axis of Vzz holds 1.29 electrons, and the two across it 1.12 each on average; As2's p orbital along the axis of Vzz holds 1.18 electrons, and the two across it 1.23 each on average. These counts move charge from anions to cations, so they compare only between sites with like neighbours, and to about 0.03 electron. In our tests an imbalance of under 0.2 electron followed the gradient poorly.", "At Ba and Ga, a coarser mesh of k-points may change the gradient by up to a quarter, or by 0.04 × 10²¹ V/m² where it is small."]}, "run_times": {"this_property": ["r²SCAN single point with electric field gradients, 2 runs (10 atoms): 20 s (968 k-points) and 33 s (1,960 k-points) on 16 vCPUs (AMD EPYC).", "r²SCAN single point (10 atoms, 432 k-points): 66 s on 4 vCPUs (AMD EPYC).", "Together these used 19 vCPU-minutes."]}}